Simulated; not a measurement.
{"formula": "MgGeO3", "space_group": "R-3", "property": "electric field gradients and quadrupole couplings", "method": {"name": "r²SCAN", "program": "dft", "known_error": "In our tests on 74 crystals, 83 quadrupole couplings of various elements lay typically 10% from the measured ones, and within 25% four times in five, though small ones can be far off."}, "notes": ["The gradients are for atoms at rest. Vzz is the tensor's principal value of largest size. A coupling is the size of eQVzz/h, for the isotope's tabulated quadrupole moment Q (Stone, IAEA, INDC(NDS)-0833, 2021).", "The remaining notes are on the crystal's structure and ground state.", "The measured crystal that matches it was made under high pressure, and may be only metastable at normal pressure.", "A real form can lie above another if it is made at high pressure or temperature. DFT can also misrank two forms, as r²SCAN puts rutile above anatase, and hcp Co above bcc.", "The gap in r²SCAN is typically 20 to 30% too narrow, by our tests."], "caution": "The crystal's structure or ground state is in some doubt; see the notes after the results.", "values": {"sites": {"Mg": {"Vzz_1e21_V_per_m2": 0.47, "asymmetry": 0.0, "Vzz_axis": "along c", "isotope": "25Mg", "quadrupole_coupling_size_MHz": 2.28, "highest_NQR_line_MHz": 0.685}, "Ge": {"Vzz_1e21_V_per_m2": 1.81, "asymmetry": 0.0, "isotope": "73Ge", "quadrupole_coupling_size_MHz": 8.57, "highest_NQR_line_MHz": 1.43}, "O": {"Vzz_1e21_V_per_m2": -7.38, "asymmetry": 0.71, "isotope": "17O", "quadrupole_coupling_size_MHz": 4.57, "highest_NQR_line_MHz": 1.27}}}, "structure": {"cell": {"a": 4.943, "c": 13.749}, "sites": [["Mg", "6c", 0, 0, 0.1415], ["Ge", "6c", 0, 0, 0.3463], ["O", "18f", 0.0175, 0.3759, 0.9227]], "relaxed_in": "r²SCAN", "starting_structure": "a measured one from the Crystallography Open Database"}, "ground_state": {"method": "r²SCAN", "program": "dft", "energy_above_hull_meV_per_atom": 9, "magnetic_order": "none"}, "notes_on_the_results": {"notes": ["The remaining notes are on the crystal's structure and ground state.", "The crystal lies 9 meV per atom above another structure of this formula, a measured one (COD 9000963) in space group C2/c."]}, "run_times": {"this_property": ["r²SCAN single point with electric field gradients (10 atoms, 432 k-points): 8 s on 4 vCPUs (AMD EPYC)."]}}